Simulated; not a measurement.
{"formula": "CeYbS3", "space_group": "Cmcm", "property": "band gap", "method": {"name": "HSE06, without phonons or spin–orbit coupling", "program": "dft", "known_error": "We have no test on such magnets, and in our tests on 44 magnetic insulators of 3d metals HSE06 missed the measured gap by 0.7 eV on average."}, "notes": ["Whether the gap is direct is judged in the zone of the magnetic cell, which is twice as large as the crystal's primitive cell and folds its bands.", "HSE06 with spin–orbit coupling isn't set up here for magnets.", "Spin–orbit coupling, which is left out, splits a partly filled f shell, and may change this gap markedly.", "The remaining notes are on the crystal's structure and ground state.", "r²SCAN leaves the 4f electron of trivalent Ce at the Fermi level, which can make an insulator a metal. A partly filled 4f shell has several states in r²SCAN, and a calculation can end in one that is up to 0.1 eV per atom above the lowest. r²SCAN binds trivalent Yb too weakly, by about 0.6 eV for each Yb atom beyond its usual error, and divalent YbCl₂ by 0.4, in our tests against measurement. It also puts Yb's filled 4f levels too high, which narrows the gap of a compound of divalent Yb or closes it.", "r²SCAN can give a metal moments that are too large, or that the real one lacks, and can choose the wrong order."], "caution": "Some of these results are doubtful; see the notes after them.", "values": {"band_gap_eV": 1.35, "gap_type": "indirect, but nearly direct", "least_direct_gap_eV": 1.37, "band_gap_with_spin_orbit_eV": null, "sizes_of_the_largest_moments_within_atomic_spheres_μB": {"Ce": 0.97, "Yb": 0.97}}, "measured": ["Measured on CeYbS3 (Pnma): band gap 1.3 eV (diffuse reflectance).", "Measured on YbCeS3 (Pnma): optical gap 1.3 eV (roughly, at an unstated temperature, by diffuse reflectance)."], "structure": {"cell": {"a": 3.898, "b": 12.758, "c": 9.374}, "sites": [["Ce", "4c", 0, 0.2516, 0.25], ["Yb", "4a", 0, 0, 0], ["S", "4c", 0, 0.9049, 0.25], ["S", "8f", 0, 0.3565, 0.566]], "relaxed_in": "r²SCAN", "starting_structure": "a calculated one from the Materials Project"}, "ground_state": {"method": "r²SCAN", "program": "dft", "energy_above_hull_meV_per_atom": 0, "band_gap_eV": 0.0, "magnetic_order": "antiferromagnetic"}, "notes_on_the_results": {"notes": ["The moments change markedly in HSE06: one on Ce is 0.97 μB and has turned over, against 0.70 μB in r²SCAN.", "The structure was relaxed as a metal's, since r²SCAN leaves it no gap.", "The remaining notes are on the crystal's structure and ground state.", "With an open 4f shell on Yb, the crystal may really have a gap: in our tests r²SCAN left none in NaYbS₂, to which HSE06 gave 2.2 eV."]}, "run_times": {"this_property": ["HSE06 single point with band energies, with its SCF unconverged, 4 runs (20 atoms, 40 k-points, spin-polarised): from 3.0 min to 6.7 min (both of those: bands at 9 k-points) on 32 vCPUs (AMD EPYC), summing to 18 min.", "HSE06 single point with band energies, 2 runs (20 atoms, 40 k-points, spin-polarised): 1.7 h (bands at 5 k-points) and 1.8 h (bands at 9 k-points) on 32 vCPUs (AMD EPYC).", "PBEsol+U single point, with its SCF unconverged, 2 runs (20 atoms, 6 k-points, spin-polarised): 52 s to 4.9 min each on 4 vCPUs (AMD EPYC).", "PBEsol+U single point, 2 runs (20 atoms, 6 k-points, spin-polarised): 78 s to 4.9 min each on 4 vCPUs (AMD EPYC).", "PBEsol+U search for the lowest filling of the orbitals (20 atoms, 6 k-points, spin-polarised, light settings): 2.6 min on 4 vCPUs (AMD EPYC).", "Together these used 122 vCPU-hours."]}}